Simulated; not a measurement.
{"formula": "PtPS", "space_group": "Pbcn", "property": "spin–orbit splittings at the band edges", "method": {"name": "r²SCAN with spin–orbit coupling", "program": "dft", "known_error": "In our tests on 11 semiconductors with no atom heavier than tellurium, r²SCAN's split-off energies were typically 5% under the measured ones (in Carrier and Wei, arXiv:cond-mat/0403409), while its gaps are usually too narrow, and its spin splittings have had only one test against measurement (Sakano et al., arXiv:1205.3005)."}, "notes": ["The bands, and so the gap, were made self-consistent with spin–orbit coupling, with no atom moved.", "The crystal has an inversion, which with time reversal keeps every level twofold, so no band's spins are split.", "Coordinates of k are in the reciprocal axes of the conventional cell.", "The remaining notes are on the crystal's structure and ground state.", "The gap in r²SCAN+rVV10 is typically 20 to 30% too narrow, by our tests."], "caution": "The crystal's structure or ground state is in some doubt; see the notes after the results.", "structure": {"cell": {"a": 13.922, "b": 5.644, "c": 5.668}, "sites": [["Pt", "8d", 0.1095, 0.2461, 0.1584], ["P", "8d", 0.0793, 0.1311, 0.7825], ["S", "8d", 0.1498, 0.3653, 0.5453]], "relaxed_in": "r²SCAN+rVV10", "starting_structure": "a guess, made by putting other elements into another crystal's structure, and relaxing or resizing it with learned potentials"}, "values": {"r²SCAN_gap_without_the_coupling_eV": 1.78, "r²SCAN_gap_with_the_coupling_eV": 1.69, "valence_top_at": "zone-boundary point k = (0.5, 0.5, 0)", "conduction_bottom_at": "near k = (0.49, 0.35, 0.38)", "valence_spin_splitting_meV": 0, "valence_spin_splitting_coefficient_α_eV_Å": 0, "conduction_spin_splitting_meV": 0, "conduction_spin_splitting_coefficient_α_eV_Å": 0}, "ground_state": {"method": "r²SCAN+rVV10", "program": "dft", "energy_above_hull_meV_per_atom": 12, "magnetic_order": "none"}, "notes_on_the_results": {"notes": ["Without the coupling, neither edge is a threefold level that lies clear of the other bands, so no split-off energy is given.", "The remaining notes are on the crystal's structure and ground state.", "Learned potentials relaxed some other structures of this formula and put them higher, and DFT didn't calculate them, so one may still be lower."]}, "run_times": {"this_property": ["r²SCAN single point (24 atoms, 24 k-points): 20 s on 4 vCPUs (AMD EPYC).", "r²SCAN single point (24 atoms, 100 k-points): 13 s on 16 vCPUs (AMD EPYC).", "r²SCAN single point with band energies, 3 runs (24 atoms, 24 k-points): from 12 s (bands at 49 k-points) to 15 s (bands at 62 k-points) on 16 vCPUs (AMD EPYC), summing to 40 s.", "r²SCAN+SOC single point with band energies (24 atoms, 24 k-points, with a search for the band edges over many further k-points): 28 s on 16 vCPUs (AMD EPYC).", "Together these used 23 vCPU-minutes."]}}